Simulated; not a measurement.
{"formula": "Be2TeS", "space_group": "I-42d", "property": "elastic stiffness", "method": {"name": "r²SCAN, from the stresses under strains of about 1% with the atoms relaxed, at 0 K", "program": "dft", "known_error": "In our tests of r²SCAN on semiconductors and insulators without moments, the bulk modulus was typically 6% from the measured one (167 crystals), and the shear modulus 4%, mostly too high (57)."}, "notes": ["The constants are the independent ones, in Voigt's notation, with x along a and y in the plane of a and b.", "The first three moduli are a polycrystal's, as Hill's means of Reuss's and Voigt's bounds, and they give the sound speeds and the Debye temperature. The hydrostatic bulk modulus is a single crystal's, in the limit of zero pressure. The minimum conductivity is Cahill's estimate of what vibrations alone would carry in the same solid fully disordered, at high temperature, and isn't the crystal's.", "An elastically stable crystal can still have unstable vibrations.", "The values leave out spin–orbit coupling.", "The remaining notes are on the crystal's structure and ground state.", "The gap in r²SCAN is typically 20 to 30% too narrow, by our tests.", "With spin–orbit coupling a gap in r²SCAN is usually too narrow, so it needn't be nearer the real one than the gap without."], "values": {"bulk_modulus_GPa": 75.0, "shear_modulus_GPa": 54.3, "young_modulus_GPa": 131, "poisson_ratio": 0.21, "elastically_stable": true, "elastic_constants_GPa": {"C11": 127, "C12": 47.6, "C13": 49.3, "C33": 128, "C44": 67.9, "C66": 66.3}, "density_g_per_cm3": 4.06, "hydrostatic_bulk_modulus_GPa": 75.0, "bulk_modulus_bounds_GPa": [75.0, 75.0], "shear_modulus_bounds_GPa": [52.5, 56.2], "universal_anisotropy_index": 0.35, "bulk_over_shear_modulus": 1.38, "young_moduli_along_x_y_z_GPa": [101, 101, 99.8], "linear_compressibilities_along_x_y_z_per_TPa": [4.48, 4.48, 4.38], "longitudinal_sound_speed_km_per_s": 6.03, "transverse_sound_speed_km_per_s": 3.66, "mean_sound_speed_km_per_s": 4.04, "debye_temperature_K": 458, "minimum_lattice_thermal_conductivity_W_per_m_K": 1.1}, "structure": {"cell": {"a": 5.266, "c": 10.492}, "sites": [["Be", "8d", 0.2965, 0.25, 0.125], ["Te", "4a", 0, 0, 0], ["S", "4b", 0, 0, 0.5]], "relaxed_in": "r²SCAN", "starting_structure": "a calculated one from the Alexandria database"}, "ground_state": {"method": "r²SCAN", "program": "dft", "energy_above_hull_meV_per_atom": 72, "magnetic_order": "none"}, "run_times": {"this_property": ["r²SCAN relaxation in a fixed cell for the elastic constants, 2 runs (8 atoms, 147 k-points): 8 s (3 steps) and 12 s (4 steps) on 16 vCPUs (AMD EPYC).", "r²SCAN relaxation in a fixed cell for the elastic constants, 2 runs (8 atoms, 147 k-points, 4 steps): 16 to 19 s each on 4 vCPUs (AMD EPYC).", "Together these used 7.7 vCPU-minutes."]}}